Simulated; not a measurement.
{"subject": "A step of wet etching: the Ga–Sb bond of Ga(OH)₂(H₂O)–SbH₂, attacked in water by HCl, with 3 further water molecules", "context": "The cluster is a free molecule that stands for one site of GaSb, with no lattice to hold it. A metal starts with at most four neighbours here, fewer than it has in many solids, and so may react far more easily than its film. Its levels include its uptake of water, which is taken to be fast, so they aren't like for like with a nonmetal's. It can take up only the case's own few waters, which it shares with any second metal, so it may still have too few. The etchant is met in hydrochloric acid and the SC-2 clean. Clusters and etchants are crossed systematically, so this needn't be a workable etch, and one step's rate isn't a film's etch rate.", "cluster_smiles": "[OH][Ga:1]([OH])(<-[OH2])[SbH2:2]", "etchant_smiles": "[ClH:3]", "numbered_atoms": "1 is the centre, 2 leaves it, and 3 or an atom like it attacks. Protons on N, O, S and halogens are free to move, so the names are of the starting forms.", "total_charge": 0, "method": {"search": "A learned potential (OrbMol-v2), with a correction for the solvent that we fitted to DFT, searched at random for the complexes, intermediates and saddles, with protons passing directly or by way of the other molecules. It kept only paths on which the named etchant breaks the named bond, though a water may bind the centre too, and which leave the cluster's other bonds whole. So an attack by another of the molecules, on another bond or on a capping group may be faster. Most of that search ran on a quicker network that we taught to copy the potential, which then refined the lowest. A second search tried more of the waters on each metal, and other ways of sharing them and their protons, at the minima and saddles of the likelier paths, and a third did so again at those that then seemed to decide the barrier. DFT converged those that seemed clearly lower, and ωB97M-V chose among them. B3LYP-D4 binds each of a metal's ligands about 10 kJ/mol more weakly than ωB97M-V. That, and its liking for H₃O⁺, were then allowed for in choosing those forms, the paths and the side wells. All structures are closed shells, so no path by way of radicals, or of the solid's own electrons and holes, was searched.", "structures_and_vibrations": "B3LYP-D4 in PySCF, in a C-PCM continuum of water with SMD's radii (but at least 2 Å for metals), then converged the lowest candidates, followed each saddle downhill to both its ends by relaxations in short steps, and gave the vibrations, by differences of its forces. Its basis is def2-SVP on H to F, and def2-TZVP on heavier atoms without the main groups' f functions, with diffuse functions on N, chalcogens and halogens. Every structure, vibration and energy here is from DFT or beyond. ", "energies": "Final energies are single points by PySCF, in the def2-TZVPD basis with density fitting, in SMD's continuum of water at 25 °C, with SMD18's radii for Br and I and at least 2 Å for each metal. Elements past Kr have def2's scalar-relativistic core potentials, and there is no other relativity, no spin–orbit coupling and no counterpoise correction. The second continuum is C-PCM, with 1.2 times the van der Waals radii (1.32 Å for H, and at least 2.4 Å for metals) and no surface tensions. The values in a vacuum are on the same structures. There most ions with two or more negative charges don't bind their last electrons, which only the basis holds in. CCSD(T) is a composite estimate of its basis limit in a vacuum, with ωB97M-V's solvation energy added: Hartree–Fock in quadruple zeta, MP2's correlation extrapolated from triple and quadruple zeta (both by PySCF), and Psi4's DLPNO-CCSD(T) less its local MP2 in triple zeta, with its normal cut-offs, but for a tight one on pairs and looser ones on triples. The bases are jun-cc-pV(n+d)Z for H, B to F and Al to Cl, cc-pwCVnZ for the d block, and aug-cc-pwCVnZ less its highest diffuse shell for the heavier p block, with core potentials from Cu on. The d block's outer cores and the heavier p block's d shells are correlated, and other cores are frozen. On 14 small reactions of ours, the local approximation was 0.014 eV (0.6% of their mean size) from canonical CCSD(T) on average, and at most 0.04 eV (3%), and bound every complex a little too weakly.", "charges_and_bond_orders": "Charges, Wiberg's bond orders (both in intrinsic atomic orbitals) and frontier levels are ωB97M-V's in SMD. Atoms are numbered by their lines in that point's own structure, and angles are in degrees.", "free_energies": "A free energy adds to each method's energy the zero-point and thermal terms of a rigid rotor and harmonic oscillator, with Grimme's free-rotor entropy for soft modes, at 1 mol/L. Each state is the lowest arrangement that was found for it, with no symmetry number or entropy of conformers, so values are for one bond. Changes of conformer and of hydrogen bonds, the moves of protons away from an intermediate's centre or within the reactants' and products' complexes, and a metal's uptake of water are all taken to be fast.", "barriers_and_rates": "The barrier is the largest rise in free energy along the path, from the separate reactants, their complex, or any intermediate that is reached before that rise's top. B3LYP-D4, with estimated thermal terms, judges which minima off the path are so reached. But where such a minimum seemed deep enough to raise the barrier, and its way in lay within about 30 kJ/mol of that top, ωB97M-V at 25 °C settles it for all methods. Every method's barrier is along the path that is lowest by ωB97M-V, which needn't be its own lowest. Rates are Eyring's, with no tunnelling or recrossing. The continuum is that of pure water at 25 °C at every temperature, which is a rough stand-in for a hot or concentrated bath, and its own entropy is counted in the energy. Bringing molecules together costs a gas's entropy here, so a barrier from the separate reactants probably grows too fast with temperature, by roughly 15 kJ/mol in 100 K, and these rates give no reliable activation energy."}, "known_errors": "These calculations missed their check against measurements, in every method. On 31 measured rates of molecules in water, ωB97M-V's barriers are 13 kJ/mol (17%) off on average, which is over a hundredfold in rate. It orders 49 of 53 clearly different pairs of molecules' rates rightly, but its differences are about as far off as the measured ones are large. Against 19 etch rates of Si, Ge and their compounds, each taken as one site's barrier, it's 27 kJ/mol (30%) off, and orders only 16 of 21 clear pairs rightly, so it doesn't predict selectivities. Its 22 activation energies are 30 kJ/mol (51%) too low on average. No molecule tested an oxidation, fluoride's attack on Si, or any bond of Si or Ge but Si–O, and nothing tested HfO₂, ZrO₂, a low-k film or any III–V compound but AlN. For metals, ωB97M-V's barriers are 15 kJ/mol (29%) too low on average for eight exchanges on dissolved Al and Ga. Against nine etch rates of metals' oxides they are 44 (54%) too low, and order only 8 of 14 clear pairs rightly. In our own tests, three new searches in place of the one, with an earlier and less thorough way of following them up, moved 102 barriers by 4 kJ/mol (6%) on average, 13 of them by over 10, and by at most 26. Converging and vibrating the structures again in a triple-zeta basis on every atom moved 21 smaller cases' barriers by 1.2 kJ/mol (1.4%) on average, and by at most 4. The forces leave out the grid's response. Adding it, on a finer grid, moved 34 structures' free energies by 0.3 kJ/mol on average (0.4% of a typical barrier), and by at most 3.", "separate_reactants": {"about": "The zero of every level is the cluster alone at 1 mol/L, and the etchant together with its waters at 1 mol/L, each in the continuum. That leaves out the coming together of Cl⁻ and H₃O⁺ from a dilute bath, whose free energy is +22 kJ/mol by ωB97M-V at 1 mol/L, from three waters round each. Its metal has taken up no more water there, so the other levels include any that it then binds.", "cluster": {"centre": "Ga2", "centre's_charge": 1.0, "centre's_neighbours": [{"atoms": "Ga2–Sb5", "group": "SbH₂, which leaves", "length_ang": 2.626, "bond_order": 0.97, "charge": 0.12}, {"atoms": "Ga2–O1", "group": "OH", "length_ang": 1.858, "bond_order": 0.68, "charge": -0.94, "hydrogen_bonds_accepted": 0, "angle_from_the_leaving_atom": 124}, {"atoms": "Ga2–O3", "group": "OH₂", "length_ang": 2.106, "bond_order": 0.33, "charge": -0.68, "hydrogen_bonds_accepted": 0, "angle_from_the_leaving_atom": 106}, {"atoms": "Ga2–O4", "group": "OH", "length_ang": 1.86, "bond_order": 0.68, "charge": -0.95, "hydrogen_bonds_accepted": 0, "angle_from_the_leaving_atom": 123}], "highest_filled_eV": -8.536, "lowest_empty_eV": 0.557}, "etchant_with_its_waters": {"molecules": "Cl⁻ + H₃O⁺ + 2 H₂O", "highest_filled_eV": -9.665}}, "mechanism": "binding first: the metal takes a new group, beside its waters or in place of one, and the bond breaks afterwards", "lowest_path_found": [{"point": "the reactants' complex", "molecules": "GaSbH₇O₃⁺ + Cl⁻ + 3 H₂O", "free_energy_at_25_C_kJ_per_mol": {"ωB97M-V": -33.1, "PBE0-D3(BJ)": -34.2, "r²SCAN-D4": -32.5, "LC-ωPBE-D3(BJ)": -28.0, "ωB97M-V in C-PCM": -34.9}, "energy_without_thermal_terms_by_ωB97M-V_kJ_per_mol": -102.3, "centre": "Ga2", "centre's_charge": 0.97, "centre's_neighbours": [{"atoms": "Ga2–Sb5", "group": "SbH₂, which leaves", "length_ang": 2.609, "bond_order": 1.03, "charge": 0.21}, {"atoms": "Ga2–O1", "group": "OH₂", "length_ang": 2.02, "bond_order": 0.41, "charge": -0.7, "hydrogen_bonds_accepted": 0, "angle_from_the_leaving_atom": 112}, {"atoms": "Ga2–O3", "group": "OH", "length_ang": 1.86, "bond_order": 0.68, "charge": -0.89, "hydrogen_bonds_accepted": 1, "angle_from_the_leaving_atom": 134}, {"atoms": "Ga2–O4", "group": "OH₂", "length_ang": 1.977, "bond_order": 0.45, "charge": -0.72, "hydrogen_bonds_accepted": 0, "angle_from_the_leaving_atom": 112}], "imaginary_modes_counted_as_real_per_cm": ["10i"]}, {"point": "saddle 1", "what": "Between the two ends of its descents, Ga2–Cl6 forms.", "unstable_mode_per_cm": "46i", "that_mode_mostly_changes": ["Ga2–Cl6"], "free_energy_at_25_C_kJ_per_mol": {"ωB97M-V": -14.8, "PBE0-D3(BJ)": -13.2, "r²SCAN-D4": -11.6, "LC-ωPBE-D3(BJ)": -9.7, "ωB97M-V in C-PCM": -32.3}, "energy_without_thermal_terms_by_ωB97M-V_kJ_per_mol": -81.3, "centre": "Ga2", "centre's_charge": 0.92, "centre's_neighbours": [{"atoms": "Ga2–Sb5", "group": "SbH₂, which leaves", "length_ang": 2.611, "bond_order": 1.02, "charge": 0.19}, {"atoms": "Ga2–O1", "group": "OH₂", "length_ang": 2.015, "bond_order": 0.41, "charge": -0.69, "hydrogen_bonds_accepted": 0, "angle_from_the_leaving_atom": 109}, {"atoms": "Ga2–O3", "group": "OH", "length_ang": 1.864, "bond_order": 0.65, "charge": -0.88, "hydrogen_bonds_accepted": 1, "angle_from_the_leaving_atom": 130}, {"atoms": "Ga2–O4", "group": "OH₂", "length_ang": 1.994, "bond_order": 0.42, "charge": -0.71, "hydrogen_bonds_accepted": 0, "angle_from_the_leaving_atom": 114}, {"atoms": "Ga2–Cl6", "group": "Cl", "length_ang": 3.104, "bond_order": 0.2, "charge": -0.78, "hydrogen_bonds_accepted": 1, "angle_from_the_leaving_atom": 89}]}, {"point": "intermediate 1", "what": "an intermediate with the bond whole, and a new group other than water on the metal", "molecules": "GaSbH₅O₂Cl + 4 H₂O", "free_energy_at_25_C_kJ_per_mol": {"ωB97M-V": -51.5, "PBE0-D3(BJ)": -56.4, "r²SCAN-D4": -51.4, "LC-ωPBE-D3(BJ)": -52.8, "ωB97M-V in C-PCM": -65.5}, "energy_without_thermal_terms_by_ωB97M-V_kJ_per_mol": -113.9, "centre": "Ga2", "centre's_charge": 0.82, "centre's_neighbours": [{"atoms": "Ga2–Sb5", "group": "SbH₂, which leaves", "length_ang": 2.624, "bond_order": 0.99, "charge": 0.16}, {"atoms": "Ga2–O1", "group": "OH", "length_ang": 1.893, "bond_order": 0.58, "charge": -0.84, "hydrogen_bonds_accepted": 2, "angle_from_the_leaving_atom": 120}, {"atoms": "Ga2–O3", "group": "OH₂", "length_ang": 1.976, "bond_order": 0.45, "charge": -0.72, "hydrogen_bonds_accepted": 0, "angle_from_the_leaving_atom": 109}, {"atoms": "Ga2–Cl6", "group": "Cl", "length_ang": 2.261, "bond_order": 0.79, "charge": -0.46, "hydrogen_bonds_accepted": 0, "angle_from_the_leaving_atom": 118}]}, {"point": "saddle 2", "what": "Between the two ends of its descents, H18 moves from O1 to O9 and H21 moves from O9 to Sb5.", "unstable_mode_per_cm": "792i", "that_mode_mostly_changes": ["O9–H21", "Sb5–H21"], "free_energy_at_25_C_kJ_per_mol": {"ωB97M-V": 49.6, "PBE0-D3(BJ)": 36.5, "r²SCAN-D4": 39.4, "LC-ωPBE-D3(BJ)": 32.7, "ωB97M-V in C-PCM": 48.4}, "energy_without_thermal_terms_by_ωB97M-V_kJ_per_mol": 3.2, "centre": "Ga2", "centre's_charge": 0.93, "centre's_neighbours": [{"atoms": "Ga2–Sb5", "group": "SbH₃, which leaves", "length_ang": 2.638, "bond_order": 0.81, "charge": 0.43}, {"atoms": "Ga2–O3", "group": "OH", "length_ang": 1.866, "bond_order": 0.62, "charge": -0.89, "hydrogen_bonds_accepted": 1, "angle_from_the_leaving_atom": 111}, {"atoms": "Ga2–O4", "group": "OH", "length_ang": 1.866, "bond_order": 0.63, "charge": -0.89, "hydrogen_bonds_accepted": 1, "angle_from_the_leaving_atom": 112}, {"atoms": "Ga2–Cl6", "group": "Cl", "length_ang": 2.254, "bond_order": 0.79, "charge": -0.46, "hydrogen_bonds_accepted": 0, "angle_from_the_leaving_atom": 112}], "other_changing_bonds": [{"atoms": "Sb5–H21", "length_ang": 1.83, "bond_order": 0.71}, {"atoms": "O9–H21", "length_ang": 1.433, "bond_order": 0.24}]}, {"point": "intermediate 2", "what": "an intermediate with the bond whole, and a new group other than water on the metal", "molecules": "GaSbH₅O₂Cl + 4 H₂O", "free_energy_at_25_C_kJ_per_mol": {"ωB97M-V": 9.2, "PBE0-D3(BJ)": 12.1, "r²SCAN-D4": 17.7, "LC-ωPBE-D3(BJ)": -6.2, "ωB97M-V in C-PCM": 28.5}, "energy_without_thermal_terms_by_ωB97M-V_kJ_per_mol": -39.2, "centre": "Ga2", "centre's_charge": 0.98, "centre's_neighbours": [{"atoms": "Ga2–Sb5", "group": "SbH₃, which leaves", "length_ang": 2.677, "bond_order": 0.73, "charge": 0.7}, {"atoms": "Ga2–O1", "group": "OH", "length_ang": 1.85, "bond_order": 0.64, "charge": -0.85, "hydrogen_bonds_accepted": 2, "angle_from_the_leaving_atom": 107}, {"atoms": "Ga2–O3", "group": "OH", "length_ang": 1.857, "bond_order": 0.62, "charge": -0.84, "hydrogen_bonds_accepted": 2, "angle_from_the_leaving_atom": 107}, {"atoms": "Ga2–Cl6", "group": "Cl", "length_ang": 2.222, "bond_order": 0.84, "charge": -0.42, "hydrogen_bonds_accepted": 0, "angle_from_the_leaving_atom": 110}], "imaginary_modes_counted_as_real_per_cm": ["30i"]}, {"point": "saddle 3", "what": "Between the two ends of its descents, Ga2–O7 forms and Ga2–Sb5 breaks.", "unstable_mode_per_cm": "74i", "that_mode_mostly_changes": ["Ga2–O7"], "free_energy_at_25_C_kJ_per_mol": {"ωB97M-V": 16.1, "PBE0-D3(BJ)": 24.0, "r²SCAN-D4": 24.7, "LC-ωPBE-D3(BJ)": 5.4, "ωB97M-V in C-PCM": 27.7}, "energy_without_thermal_terms_by_ωB97M-V_kJ_per_mol": -34.9, "centre": "Ga2", "centre's_charge": 0.94, "centre's_neighbours": [{"atoms": "Ga2–Sb5", "group": "SbH₃, which leaves", "length_ang": 2.703, "bond_order": 0.71, "charge": 0.69}, {"atoms": "Ga2–O1", "group": "OH", "length_ang": 1.853, "bond_order": 0.65, "charge": -0.89, "hydrogen_bonds_accepted": 1, "angle_from_the_leaving_atom": 99}, {"atoms": "Ga2–O3", "group": "OH", "length_ang": 1.852, "bond_order": 0.65, "charge": -0.89, "hydrogen_bonds_accepted": 1, "angle_from_the_leaving_atom": 99}, {"atoms": "Ga2–Cl6", "group": "Cl", "length_ang": 2.226, "bond_order": 0.82, "charge": -0.43, "hydrogen_bonds_accepted": 0, "angle_from_the_leaving_atom": 107}, {"atoms": "Ga2–O7", "group": "OH₂", "length_ang": 2.883, "bond_order": 0.1, "charge": -0.78, "hydrogen_bonds_accepted": 0, "angle_from_the_leaving_atom": 165}]}, {"point": "the products' complex", "molecules": "GaH₄O₃Cl + SbH₃ + 3 H₂O", "free_energy_at_25_C_kJ_per_mol": {"ωB97M-V": -30.3, "PBE0-D3(BJ)": -24.8, "r²SCAN-D4": -28.8, "LC-ωPBE-D3(BJ)": -34.9, "ωB97M-V in C-PCM": -26.7}, "energy_without_thermal_terms_by_ωB97M-V_kJ_per_mol": -81.3, "centre": "Ga2", "centre's_charge": 1.23, "centre's_neighbours": [{"atoms": "Ga2–Sb5", "group": "SbH₃, which leaves", "length_ang": 4.214, "bond_order": 0, "charge": 0.35}, {"atoms": "Ga2–O1", "group": "OH", "length_ang": 1.842, "bond_order": 0.66, "charge": -0.88, "hydrogen_bonds_accepted": 1}, {"atoms": "Ga2–O3", "group": "OH", "length_ang": 1.839, "bond_order": 0.67, "charge": -0.88, "hydrogen_bonds_accepted": 1}, {"atoms": "Ga2–O4", "group": "OH₂", "length_ang": 1.945, "bond_order": 0.45, "charge": -0.71, "hydrogen_bonds_accepted": 0}, {"atoms": "Ga2–Cl6", "group": "Cl", "length_ang": 2.209, "bond_order": 0.84, "charge": -0.42, "hydrogen_bonds_accepted": 0}]}], "barrier": {"at_25_C_kJ_per_mol": {"ωB97M-V": 101.2, "PBE0-D3(BJ)": 92.9, "r²SCAN-D4": 90.9, "LC-ωPBE-D3(BJ)": 85.4, "ωB97M-V in C-PCM": 114.0}, "range_over_the_methods_kJ_per_mol": 28.6, "that_range_as_percent_of_ωB97M-V's_barrier": 28, "by_ωB97M-V_it_runs": "from intermediate 1 to saddle 2", "its_parts_by_ωB97M-V_kJ_per_mol": {"energy_in_a_vacuum": 147.0, "the_continuum": -30.0, "zero_point_energy": -17.0, "thermal_enthalpy": -1.2, "minus_T_times_entropy": 2.3}, "the_same_rise_by_the_structures'_B3LYP-D4_kJ_per_mol": 99.5}, "rates": [{"celsius": 25, "barrier_by_ωB97M-V_kJ_per_mol": 101.2, "log10_of_the_rate_per_second_with_1_mol_per_L_of_etchant_with_its_parts_together": {"ωB97M-V": -4.9, "PBE0-D3(BJ)": -3.5, "r²SCAN-D4": -3.1, "LC-ωPBE-D3(BJ)": -2.2, "ωB97M-V in C-PCM": -7.2}}, {"celsius": 80, "barrier_by_ωB97M-V_kJ_per_mol": 101.4, "log10_of_the_rate_per_second_with_1_mol_per_L_of_etchant_with_its_parts_together": {"ωB97M-V": -2.1, "PBE0-D3(BJ)": -0.9, "r²SCAN-D4": -0.6, "LC-ωPBE-D3(BJ)": 0.2, "ωB97M-V in C-PCM": -4.0}}], "net_reaction": {"about": "That bond's reaction with the neutral reagent, between separate molecules in the continuum with no explicit water, each at 1 mol/L but for water, which is pure. Against eight measured equilibria, ωB97M-V's net reactions are 28 kJ/mol (109%) too favourable for the four in which HF replaces a borate's OH, and 6 (47%) off on average for the rest.", "smiles": "Cl + [OH][Ga]([OH])(<-[OH2])[SbH2] >> [OH][Ga]([OH])(<-[OH2])[Cl] + [SbH3]", "free_energy_at_25_C_kJ_per_mol": {"ωB97M-V": -64.1, "PBE0-D3(BJ)": -57.5, "r²SCAN-D4": -63.9, "LC-ωPBE-D3(BJ)": -63.8, "CCSD(T)": -60.7, "ωB97M-V in C-PCM": -61.9}, "energy_without_thermal_terms_by_ωB97M-V_kJ_per_mol": -60.1}, "other_saddles_or_held_points": {"about": "These are the structures' own B3LYP-D4 energies, with no thermal terms, above the reactants' complex. None is on the paths above.", "list": [{"between": ["the products' complex", "an intermediate with the bond whole, and no new group other than water on the metal"], "is_a_saddle": true, "energy_kJ_per_mol": 90.6, "changing_bonds_ang": ["Ga–Sb 2.66", "Ga–Cl 2.79"]}, {"between": ["intermediate 2", "an intermediate with the bond whole, and no new group other than water on the metal"], "is_a_saddle": false, "energy_kJ_per_mol": 95.8, "changing_bonds_ang": ["Ga–Cl 3.84"]}, {"between": ["the reactants' complex", "an intermediate with the bond whole, and no new group other than water on the metal"], "is_a_saddle": true, "energy_kJ_per_mol": 108.9, "changing_bonds_ang": ["Sb–H 1.89", "Cl–H 1.67"]}, {"between": ["intermediate 1", "an intermediate with the bond broken, and a new group other than water on the metal"], "is_a_saddle": true, "energy_kJ_per_mol": 112.8, "changing_bonds_ang": ["Ga–O 1.96", "Ga–Sb 3.71"]}, {"between": ["the products' complex", "an intermediate with the bond broken, and a new group other than water on the metal"], "is_a_saddle": true, "energy_kJ_per_mol": 114.3, "changing_bonds_ang": ["O–H 1.25", "Sb–H 2.02"]}]}, "starts_in_the_search": 9180, "series": ["Ga(OH)₂(H₂O) bound to an element of group V, in which what changes is the group that leaves", "M(OH)₂(H₂O)–SbH₂, in which what changes is the element M", "Ga(OH)₂(H₂O)–SbH₂ with each etchant"], "structures_ang": {"the separate cluster": ["O 2.271 0.459 0.178", "Ga 0.428 0.553 -0.038", "O 0.137 -1.399 -0.771", "O 0.292 1.519 -1.622", "Sb -1.274 0.820 1.944", "H 2.508 0.065 1.030", "H 0.437 -1.525 -1.690", "H -0.796 -1.676 -0.758", "H -0.625 1.777 -1.798", "H -0.851 -0.734 2.546", "H -2.528 0.141 0.980"], "the reactants' complex": ["O -1.175 0.378 -0.779", "Ga 0.503 -0.738 -0.905", "O -0.238 -2.363 -0.385", "O 1.270 -0.220 0.842", "Sb 2.013 0.016 -2.895", "Cl -0.890 3.017 0.727", "O -2.360 -1.344 0.934", "O 2.140 2.243 0.433", "O -0.716 0.315 2.494", "H -1.831 -0.105 -0.209", "H -0.347 -2.973 -1.130", "H 1.709 0.680 0.741", "H 0.551 -0.084 1.541", "H 1.031 -0.857 -4.004", "H 3.031 -1.350 -2.663", "H -1.060 1.277 -0.353", "H -3.226 -1.778 0.916", "H -1.712 -1.963 0.508", "H 1.230 2.625 0.478", "H 2.375 2.276 -0.509", "H -0.883 1.203 2.108", "H -1.417 -0.255 2.109"], "saddle 1": ["O -1.247 0.467 -0.976", "Ga -1.118 -0.510 0.782", "O 0.245 0.487 1.570", "O -0.206 -2.052 -0.094", "Sb -3.528 -1.035 1.637", "Cl 0.013 -2.518 2.861", "O 1.070 1.204 -1.911", "O 1.793 -1.419 -1.636", "O 2.041 2.054 0.404", "H -1.882 1.202 -0.975", "H 0.588 -0.045 2.308", "H 0.126 -2.552 0.693", "H 0.588 -1.830 -0.689", "H -3.214 -0.185 3.098", "H -4.148 0.394 0.902", "H 1.151 1.800 -2.671", "H 1.504 1.653 -1.129", "H -0.384 0.810 -1.381", "H 1.780 -1.905 -2.475", "H 1.610 -0.477 -1.872", "H 1.376 1.491 0.897", "H 1.843 2.969 0.657"], "intermediate 1": ["O -0.854 0.623 0.995", "Ga 0.954 1.131 0.757", "O 1.276 0.287 -1.000", "O -0.959 -2.081 0.946", "Sb 2.793 0.343 2.454", "Cl 0.918 3.310 0.150", "O -0.480 0.929 -2.835", "O -2.491 1.185 -1.052", "O 1.221 -2.310 -0.645", "H -0.788 -2.399 1.845", "H -1.201 0.949 1.841", "H -0.952 -1.088 1.017", "H 0.994 -2.825 -1.434", "H 2.034 1.229 3.719", "H 1.865 -1.055 2.833", "H -3.136 0.464 -1.112", "H -0.297 1.796 -3.228", "H 0.623 0.539 -1.730", "H -1.931 0.972 -0.255", "H -1.283 1.061 -2.263", "H 0.413 -2.340 -0.065", "H 1.282 -0.721 -0.936"], "saddle 2": ["O -0.321 -0.257 -2.417", "Ga 0.342 0.907 1.949", "O -1.055 2.011 1.391", "O 1.776 1.460 0.891", "Sb -0.252 -1.633 1.560", "Cl 0.824 1.333 4.110", "O 2.145 -0.154 -1.228", "O -1.744 1.739 -1.195", "O -1.273 -2.478 -1.414", "H -0.721 -3.212 -1.734", "H -1.864 1.847 1.900", "H 2.038 0.458 -0.447", "H 2.608 1.464 1.388", "H 1.083 -2.547 2.049", "H -1.336 -2.085 2.776", "H 0.586 -0.200 -2.025", "H 2.821 0.262 -1.784", "H -0.913 -1.642 -1.865", "H -1.598 2.605 -1.603", "H -1.478 1.853 -0.240", "H -0.842 -2.212 -0.073", "H -0.827 0.479 -1.989"], "intermediate 2": ["O 1.718 -0.548 -0.174", "Ga 0.168 -1.422 0.333", "O -0.856 -0.154 1.222", "O -1.601 1.714 -0.653", "Sb -1.149 -2.085 -1.901", "Cl 0.548 -3.230 1.567", "O 0.201 1.791 2.795", "O 2.541 1.696 1.230", "O 0.714 1.162 -2.173", "H -0.199 1.047 2.276", "H -1.655 -0.537 1.616", "H 1.775 1.811 1.833", "H -1.392 1.044 0.044", "H -2.036 -3.514 -1.870", "H -0.199 -2.291 -3.272", "H 2.402 -1.155 -0.495", "H 0.343 1.430 3.682", "H -0.119 1.403 -1.711", "H -2.294 -0.970 -2.421", "H 2.304 0.889 0.718", "H -2.374 1.355 -1.113", "H 1.159 0.565 -1.533"], "saddle 3": ["O -1.275 -0.454 0.987", "Ga 0.272 -1.385 0.572", "O 1.740 -0.516 -0.149", "O -2.047 0.811 -1.279", "Sb -0.587 -2.704 -1.625", "Cl 0.806 -2.912 2.102", "O 1.100 0.617 2.474", "O 0.544 2.910 1.045", "O 0.608 1.673 -1.400", "H 0.807 0.713 3.392", "H 2.227 -0.077 0.567", "H 1.233 3.591 1.073", "H -2.265 0.107 -1.907", "H 0.216 -2.358 -3.064", "H -2.189 -2.455 -2.081", "H -1.062 0.191 1.681", "H 0.914 1.488 2.045", "H -0.335 1.397 -1.476", "H -0.516 -4.387 -1.613", "H 0.581 2.542 0.124", "H -1.832 0.336 -0.432", "H 1.060 0.873 -1.037"], "the products' complex": ["O 1.742 -0.693 -0.261", "Ga 0.883 -0.639 1.368", "O 1.305 0.876 2.322", "O -1.017 -0.321 1.099", "Sb -0.795 -3.002 -1.691", "Cl 1.012 -2.529 2.504", "O 0.297 3.188 1.349", "O -1.282 1.732 -0.324", "O 0.481 0.772 -2.173", "H 1.789 -1.594 -0.619", "H 2.247 0.919 2.547", "H -1.494 -1.069 0.696", "H -1.196 0.526 0.499", "H -1.531 -1.570 -2.292", "H -2.045 -3.975 -2.362", "H 1.005 3.674 0.898", "H -1.656 -2.867 -0.206", "H 0.735 2.375 1.719", "H -0.689 1.477 -1.078", "H -0.746 2.372 0.213", "H 0.964 0.221 -1.502", "H -0.010 0.128 -2.705"]}, "run_times": ["search by a learned potential (OrbMol-v2) plus a model of solvation, 7 runs (11 to 22 atoms): 111 to 1,734 s each on 16 vCPUs (AMD EPYC, Intel Xeon).", "convergence of saddles, with the descents to their ends, by B3LYP-D4 in C-PCM water, in PySCF, 11 runs (22 atoms): 281 to 992 s each on 8 vCPUs (AMD EPYC, Intel Xeon).", "relaxation of the lowest candidates by B3LYP-D4 in C-PCM water, in PySCF, 4 runs (22 atoms): 372 to 445 s each on 8 vCPUs (AMD EPYC).", "vibrations by B3LYP-D4 in C-PCM water, in PySCF, 7 runs (22 atoms): 518 to 773 s each on 16 vCPUs (AMD EPYC, Intel Xeon).", "def2-TZVPD single points in PySCF, in four functionals in SMD water, and in ωB97M-V also in C-PCM and a vacuum, 17 runs (2 to 22 atoms): 9 to 799 s each on 4 vCPUs (AMD EPYC, Intel Xeon).", "relaxation of the lowest candidates by B3LYP-D4 in C-PCM water, in PySCF, 5 runs (2 to 11 atoms): 12 to 324 s each on 4 vCPUs (AMD EPYC).", "vibrations by B3LYP-D4 in C-PCM water, in PySCF, 5 runs (2 to 11 atoms): 7 to 297 s each on 4 vCPUs (AMD EPYC).", "search by a learned potential (OrbMol-v2) plus a model of solvation, 3 runs (2 to 9 atoms): 9 to 285 s each on 4 vCPUs (AMD EPYC)."]}